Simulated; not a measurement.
{"material": "amorphous SiO₂/largely crystalline HfO₂ with an oxide layer of 75% Ce and 25% Dy", "family": "dipole layers between amorphous silica and largely crystalline hafnia", "design": {"dopant": "Ce", "codopant": "Dy", "share": 25}, "added_cations_1e14_per_cm2": {"Ce": 5.44, "Dy": 1.81}, "method": "Learned potentials made this structure. NEP89 quenched the two films, and PET-MAD relaxed them, and then, with every mass set to 25 u, melted the middle of the stack at 5000 K, held it at 3200 K for 4.5 ps, cooled it to 1400 K in 9 ps and then to 100 K, and relaxed it. r²SCAN in our DFT code at 500 eV (PAW, Γ point, dipole correction) then relaxed it for up to 12 steps, towards 0.12 eV/Å. Atoms tagged 0 stayed where the potentials put them, and those tagged 2 moved as one body. The undoped stacks' and crystalline oxides' values were calculated beforehand in our DFT code, with the same PAW files. A threshold shift is the vacuum step of a blank, which is the same stack with a layer of HfO₂, less this stack's. The learned potential is poor for open 4f shells, so it melted Y in place of Dy, and only the DFT relaxation tells the two apart. There Dy is trivalent, with its 4f electrons held in the core, so their levels are left out of the gap.", "check_against_measurements": "This method missed its check: for six elements, differences between mean shifts were 0.32 V off, where 0.25 was allowed and predicting no change gives 0.44. That supports a large change's direction, and not its size. The other quantities are unchecked. No measured shift was compared for Ce. Measured with Dy alone, in other stacks: about −0.25 V from a 1 nm cap, of which an unknown share reached the interface (Van Elshocht et al., Journal of Vacuum Science and Technology B 27, 209, 2009).", "limits": "There is no silicon channel, gate metal or fixed charge, and the layer was put at the interface by hand. The potentials have no explicit long-range electrostatics. PET-MAD's energies favour large dipoles more than r²SCAN's do, so it probably exaggerates differences between layers. The slab's free faces can set its gap. The melt's height is fixed by an assumed volume for each oxide, which the added thickness mostly repeats.", "note": "This is one small glass. Its step scatters from glass to glass by 0.6 to 1.2 V, depending on the layer, so only the mean of many is a prediction. A state's shares are as our DFT code divides it among the atoms, and another division would give other shares.", "caution": "Some of these results are doubtful; see the notes after them.", "zero_of_the_shifts": "The blank only adds HfO₂ to HfO₂, which should shift nothing, yet its vacuum step lies 0.26 ± 0.05 V from that of the stack with no layer, for an unknown cause. So the zero of these shifts is unsure by about that much, and those from the blank were mostly more negative than the measured ones.", "threshold_shift_of_all_cells_V": {"mean": -0.391, "standard_error": 0.057, "cells": 126, "mean_from_the_stack_with_no_layer": -0.13}, "r2SCAN": {"vacuum_step_hafnia_less_silica_eV": -0.964, "slab_gap_eV": 1.394, "highest_filled_state_shares": {"O": 0.92, "Si": 0.0, "Hf": 0.04, "Ce": 0.03, "Dy": 0.01}, "lowest_empty_state_shares": {"O": 0.03, "Si": 0.0, "Hf": 0.0, "Ce": 0.97, "Dy": 0.0}, "threshold_shift_V": -0.002, "largest_force_left_eV_per_angstrom": 0.297, "dopants": {"Ce": {"effective_coordination_number": 5.44, "oxygen_bond_angstrom": 2.24, "share_of_its_oxygens_on_Si": 0.43, "share_of_its_oxygens_on_Hf": 0.6}, "Dy": {"effective_coordination_number": 5.45, "oxygen_bond_angstrom": 2.27, "share_of_its_oxygens_on_Si": 0.33, "share_of_its_oxygens_on_Hf": 0.58}}, "Si_O_Si_bridges": 41, "oxygens_on_one_Si": 14, "O_O_bonds": 0}, "HSE06_on_that_structure": {"vacuum_step_hafnia_less_silica_eV": -1.024, "slab_gap_eV": 2.848}, "structure_from_the_learned_potentials": {"cell_angstrom": [10.5, 10.5, 29.0], "elements": "O Si Si Si O O O Si O O O O O O O Si O O Si Si O O Si O O Si O O Si O Si O Si O Si O O O Si O O O O O Si Si O O O Si O O O O Si O O Si O O O O O Si O Si O Si Si Si O O O O Hf O O O Hf Hf O Hf O Hf Hf O O Hf O O O O Hf O O O O Hf Hf O O O Hf O O Hf O O O O Hf O Hf Hf O O Hf Hf Hf O O O O O O O O O Hf O O Hf Hf Hf Hf O O O O Hf O O O O O O O O Ce O Ce O Ce O O O Dy Ce O O O O Ce O Ce Dy O", "tags": "00010101100101010011101101110001011110000001000010010101011110101100010112121211111222221212111212222222112122211212121121221211112122121122211111111111111111111111111", "positions_angstrom": [[7.743, 0.365, 5.392], [9.655, 6.299, 8.011], [7.18, 1.645, 6.267], [8.596, 6.797, 10.95], [1.966, 5.513, 5.594], [2.756, 3.953, 9.547], [10.245, 7.582, 7.226], [2.076, 9.138, 10.133], [0.769, 10.033, 10.476], [6.762, 8.245, 5.198], [7.498, 1.3, 7.845], [9.968, 1.758, 10.612], [8.402, 5.485, 7.36], [3.423, 9.652, 10.916], [0.429, 5.288, 7.933], [10.07, 1.477, 14.833], [3.124, 0.401, 6.619], [3.268, 7.054, 7.357], [1.846, 7.27, 12.37], [2.319, 3.293, 10.964], [7.045, 6.326, 10.581], [9.973, 4.476, 5.641], [5.486, 6.579, 10.861], [5.178, 7.924, 11.71], [5.882, 6.712, 7.185], [3.878, 4.834, 12.741], [8.547, 8.191, 11.75], [7.117, 9.992, 9.935], [1.796, 0.036, 7.489], [5.55, 1.588, 6.068], [4.544, 6.226, 7.943], [1.75, 7.675, 10.781], [3.195, 3.532, 8.035], [9.357, 6.732, 9.534], [9.954, 9.526, 16.664], [8.466, 9.67, 17.333], [10.394, 1.09, 13.251], [1.057, 1.199, 8.383], [6.973, 10.341, 8.394], [4.412, 6.795, 5.058], [4.245, 4.676, 7.561], [9.366, 8.758, 5.207], [4.045, 2.17, 8.144], [5.136, 5.25, 11.749], [7.913, 9.271, 5.787], [8.308, 4.665, 5.963], [7.144, 5.593, 5.16], [2.264, 9.379, 8.534], [3.464, 3.403, 12.125], [2.872, 6.86, 5.779], [5.365, 10.351, 8.036], [4.635, 6.546, 9.514], [7.734, 9.245, 7.436], [2.829, 8.347, 13.1], [6.051, 6.814, 5.573], [2.091, 1.725, 10.714], [7.751, 3.126, 5.937], [9.406, 1.818, 12.149], [3.413, 0.719, 15.989], [4.246, 4.896, 14.263], [10.08, 8.172, 15.819], [1.903, 3.441, 7.023], [4.301, 7.26, 15.719], [0.908, 4.65, 6.5], [1.001, 3.974, 11.572], [4.051, 9.035, 12.284], [0.64, 10.018, 6.518], [0.274, 8.526, 6.026], [4.538, 0.976, 7.186], [0.793, 1.082, 10.004], [1.712, 7.989, 5.388], [9.202, 3.308, 12.726], [6.024, 5.896, 18.383], [2.178, 5.837, 22.12], [10.039, 2.321, 19.778], [10.151, 2.342, 21.914], [8.87, 7.745, 19.645], [2.179, 9.338, 22.123], [4.697, 2.331, 19.787], [4.613, 5.944, 19.837], [3.373, 5.606, 18.068], [9.975, 5.892, 19.753], [8.501, 3.13, 17.114], [3.644, 9.336, 23.521], [6.309, 0.594, 22.419], [7.424, 2.345, 22.121], [4.896, 5.843, 21.936], [6.309, 7.591, 22.419], [6.429, 3.136, 14.007], [4.939, 0.59, 23.893], [7.052, 7.281, 16.034], [7.755, 4.093, 23.937], [10.215, 9.322, 19.833], [6.07, 4.083, 20.248], [0.834, 4.126, 20.321], [7.421, 9.343, 22.124], [3.524, 7.621, 19.812], [3.644, 2.336, 23.521], [8.901, 2.342, 23.501], [10.193, 7.592, 23.868], [7.753, 0.594, 23.936], [10.15, 5.841, 21.914], [3.643, 5.837, 23.518], [4.896, 9.342, 21.937], [0.734, 7.598, 20.288], [6.98, 2.46, 15.723], [2.496, 7.586, 23.937], [0.507, 7.022, 13.191], [2.496, 4.087, 23.936], [4.94, 7.588, 23.894], [1.064, 0.587, 22.402], [3.559, 4.119, 20.22], [2.195, 4.108, 18.749], [1.064, 4.087, 22.399], [0.778, 0.605, 20.262], [2.496, 0.586, 23.942], [7.212, 4.191, 18.463], [8.901, 5.841, 23.501], [10.114, 4.413, 16.667], [9.298, 5.274, 15.005], [10.195, 4.088, 23.869], [8.835, 3.98, 19.809], [10.192, 0.591, 23.869], [4.94, 4.09, 23.895], [6.059, 7.623, 20.304], [4.897, 2.344, 21.938], [7.622, 9.187, 14.026], [8.496, 1.457, 14.964], [4.629, 9.221, 19.864], [3.627, 0.462, 19.522], [2.179, 2.335, 22.123], [5.68, 5.8, 15.376], [1.064, 7.588, 22.399], [8.9, 9.341, 23.501], [7.062, 0.474, 18.346], [7.423, 5.842, 22.122], [0.699, 5.562, 18.167], [8.83, 0.716, 19.41], [7.754, 7.591, 23.936], [6.309, 4.092, 22.42], [10.149, 9.341, 21.914], [6.253, 2.334, 18.413], [0.134, 0.326, 15.887], [6.088, 0.527, 20.235], [1.344, 5.34, 15.715], [6.27, 4.266, 16.512], [2.642, 5.847, 12.438], [6.264, 0.71, 16.405], [7.084, 9.844, 12.108], [8.704, 5.675, 17.965], [0.343, 4.698, 13.457], [4.932, 9.922, 13.272], [8.647, 7.376, 14.228], [6.84, 6.067, 13.763], [3.087, 9.0, 17.224], [0.633, 2.789, 18.082], [4.837, 9.576, 15.779], [7.354, 7.576, 18.103], [0.221, 2.932, 15.201], [0.476, 9.421, 17.957], [3.394, 2.598, 18.19], [7.898, 1.268, 12.054], [2.331, 6.996, 16.729], [9.023, 5.719, 12.074], [2.326, 0.638, 17.598], [7.247, 4.318, 12.528], [5.818, 9.323, 18.163]]}, "structure_after_r2SCAN": {"cell_angstrom": [10.5, 10.5, 29.0], "elements": "O Si Si Si O O O Si O O O O O O O Si O O Si Si O O Si O O Si O O Si O Si O Si O Si O O O Si O O O O O Si Si O O O Si O O O O Si O O Si O O O O O Si O Si O Si Si Si O O O O Hf O O O Hf Hf O Hf O Hf Hf O O Hf O O O O Hf O O O O Hf Hf O O O Hf O O Hf O O O O Hf O Hf Hf O O Hf Hf Hf O O O O O O O O O Hf O O Hf Hf Hf Hf O O O O Hf O O O O O O O O Ce O Ce O Ce O O O Dy Ce O O O O Ce O Ce Dy O", "tags": "00010101100101010011101101110001011110000001000010010101011110101100010112121211111222221212111212222222112122211212121121221211112122121122211111111111111111111111111", "positions_angstrom": [[7.743, 0.365, 5.392], [9.655, 6.299, 8.011], [7.18, 1.645, 6.267], [8.519, 6.858, 10.902], [1.966, 5.513, 5.594], [2.842, 3.99, 9.552], [10.245, 7.582, 7.226], [2.117, 9.199, 10.134], [0.818, 10.096, 10.509], [6.762, 8.245, 5.198], [7.498, 1.3, 7.845], [9.973, 1.854, 10.464], [8.402, 5.485, 7.36], [3.463, 9.74, 10.907], [0.429, 5.288, 7.933], [10.208, 1.63, 14.621], [3.124, 0.401, 6.619], [3.268, 7.054, 7.357], [1.835, 7.375, 12.343], [2.294, 3.386, 10.945], [6.978, 6.328, 10.58], [9.973, 4.476, 5.641], [5.417, 6.606, 10.868], [5.123, 7.945, 11.722], [5.882, 6.712, 7.185], [3.833, 4.912, 12.824], [8.432, 8.25, 11.687], [7.122, 9.987, 9.922], [1.796, 0.036, 7.489], [5.55, 1.588, 6.068], [4.544, 6.226, 7.943], [1.827, 7.72, 10.745], [3.195, 3.532, 8.035], [9.317, 6.762, 9.515], [10.135, 9.648, 16.41], [8.726, 9.826, 17.212], [10.485, 1.254, 13.037], [1.057, 1.199, 8.383], [6.973, 10.341, 8.394], [4.412, 6.795, 5.058], [4.245, 4.676, 7.561], [9.366, 8.758, 5.207], [4.045, 2.17, 8.144], [5.051, 5.285, 11.761], [7.913, 9.271, 5.787], [8.308, 4.665, 5.963], [7.144, 5.593, 5.16], [2.264, 9.379, 8.534], [3.295, 3.509, 12.237], [2.872, 6.86, 5.779], [5.365, 10.351, 8.036], [4.602, 6.575, 9.506], [7.734, 9.245, 7.436], [2.776, 8.476, 13.081], [6.051, 6.814, 5.573], [2.09, 1.81, 10.722], [7.751, 3.126, 5.937], [9.411, 1.943, 11.99], [3.402, 0.601, 15.72], [4.306, 4.996, 14.316], [10.172, 8.272, 15.596], [1.903, 3.441, 7.023], [4.122, 7.499, 15.568], [0.908, 4.65, 6.5], [0.94, 4.143, 11.344], [4.042, 9.101, 12.288], [0.64, 10.018, 6.518], [0.274, 8.526, 6.026], [4.538, 0.976, 7.186], [0.821, 1.133, 9.994], [1.712, 7.989, 5.388], [9.16, 3.424, 12.554], [6.052, 6.084, 17.866], [2.359, 6.033, 21.764], [10.188, 2.55, 19.454], [10.332, 2.538, 21.557], [9.009, 7.924, 19.42], [2.36, 9.534, 21.766], [4.848, 2.506, 19.471], [4.772, 6.111, 19.512], [3.465, 5.832, 17.738], [10.106, 6.107, 19.467], [8.661, 3.249, 16.921], [3.826, 9.532, 23.164], [6.49, 0.789, 22.062], [7.605, 2.54, 21.764], [5.077, 6.038, 21.58], [6.49, 7.787, 22.062], [6.383, 3.002, 13.736], [5.12, 0.786, 23.536], [6.872, 7.706, 15.815], [7.936, 4.289, 23.581], [10.348, 9.524, 19.493], [6.246, 4.36, 19.894], [1.014, 4.29, 19.982], [7.602, 9.539, 21.767], [3.651, 7.705, 19.746], [3.825, 2.532, 23.164], [9.082, 2.537, 23.145], [10.374, 7.788, 23.511], [7.934, 0.79, 23.58], [10.331, 6.036, 21.557], [3.824, 6.032, 23.162], [5.077, 9.538, 21.581], [0.894, 7.801, 19.915], [7.061, 2.552, 15.462], [2.677, 7.782, 23.58], [0.435, 7.154, 13.049], [2.678, 4.282, 23.58], [5.121, 7.784, 23.537], [1.246, 0.782, 22.045], [3.722, 4.292, 19.877], [2.365, 4.281, 18.418], [1.245, 4.282, 22.042], [0.959, 0.786, 19.852], [2.677, 0.782, 23.585], [7.352, 4.394, 18.136], [9.082, 6.036, 23.144], [10.228, 4.558, 16.452], [9.317, 5.361, 14.807], [10.376, 4.284, 23.513], [8.998, 4.204, 19.5], [10.373, 0.787, 23.512], [5.121, 4.286, 23.538], [6.209, 7.769, 19.89], [5.078, 2.539, 21.581], [7.791, 9.392, 13.93], [8.638, 1.62, 14.776], [4.644, 9.372, 19.437], [3.769, 0.734, 19.378], [2.36, 2.531, 21.766], [5.642, 6.042, 15.444], [1.245, 7.783, 22.042], [9.081, 9.537, 23.144], [7.256, 0.7, 18.123], [7.604, 6.038, 21.765], [0.824, 5.746, 17.898], [8.994, 0.924, 19.194], [7.935, 7.787, 23.579], [6.49, 4.288, 22.063], [10.33, 9.537, 21.557], [6.396, 2.541, 18.103], [0.276, 0.458, 15.643], [6.251, 0.748, 19.909], [1.385, 5.575, 15.494], [6.497, 4.398, 16.176], [2.61, 5.949, 12.525], [6.406, 0.833, 16.182], [7.046, 9.989, 12.082], [8.813, 5.894, 17.666], [0.322, 4.819, 13.256], [4.961, 9.955, 13.266], [8.638, 7.491, 14.071], [6.794, 6.146, 13.788], [3.542, 9.26, 17.585], [0.796, 2.984, 17.758], [5.028, 9.644, 15.738], [7.478, 7.784, 17.896], [0.357, 3.089, 14.962], [0.753, 9.453, 17.618], [3.56, 2.764, 17.844], [7.933, 1.34, 11.895], [2.274, 7.243, 16.594], [8.975, 5.827, 12.051], [2.482, 0.789, 17.441], [7.184, 4.436, 12.484], [6.076, 9.533, 17.924]]}, "notes_on_the_results": {"known_limit": "Where our DFT code holds a lanthanide's 4f shell in the core, it uses pslibrary's PAW files with an added f projector. That projector was set by agreement with VASP, so a repeat in VASP isn't wholly independent. "}, "run_times": ["melt and quench of 2 cells with the learned potential PET-MAD, 64 runs (167 atoms): 2,269 to 6,037 s each on 4 vCPUs (AMD EPYC, Intel Xeon).", "r²SCAN relaxation in our DFT code, 127 runs (167 atoms): 453 to 4,989 s each on 16 vCPUs (AMD EPYC, Intel Xeon).", "HSE06 single point in our DFT code, 4 runs (167 atoms): 740 to 1,771 s each on 16 vCPUs (Intel Xeon).", "r²SCAN relaxation in our DFT code, with no result as it passed its time limit: 21,604 s on 16 vCPUs (Intel Xeon)."]}